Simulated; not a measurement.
{"formula": "Ca3Mg4In4", "space_group": "Immm", "property": "electric field gradients and quadrupole couplings", "method": {"name": "r²SCAN", "program": "dft", "known_error": "In our tests on 74 crystals, 83 quadrupole couplings of various elements lay typically 10% from the measured ones, and within 25% four times in five, though small ones can be far off."}, "notes": ["The gradients are for atoms at rest. Vzz is the tensor's principal value of largest size. A coupling is the size of eQVzz/h, for the isotope's tabulated quadrupole moment Q (Stone, IAEA, INDC(NDS)-0833, 2021). A site's number counts its element's sites in the structure's order.", "Spin–orbit coupling is left out, which can move the gradients at and beside In. In our tests it moved some heavy elements' by next to nothing, and Bi's in Bi₂Se₃ by over half."], "caution": "Some of these results are doubtful; see the notes after them.", "values": {"sites": {"Ca1": {"Vzz_1e21_V_per_m2": 0.87, "asymmetry": 0.71, "isotope": "43Ca", "quadrupole_coupling_size_MHz": 0.857, "highest_NQR_line_MHz": 0.174}, "Ca2": {"Vzz_1e21_V_per_m2": 1.79, "asymmetry": 0.09, "isotope": "43Ca", "quadrupole_coupling_size_MHz": 1.76, "highest_NQR_line_MHz": 0.378}, "Mg": {"Vzz_1e21_V_per_m2": -0.62, "asymmetry": 0.32, "isotope": "25Mg", "quadrupole_coupling_size_MHz": 2.97, "highest_NQR_line_MHz": 0.874}, "In1": {"Vzz_1e21_V_per_m2": 6.41, "asymmetry": 0.37, "Vzz_axis": "along a", "isotope": "115In", "quadrupole_coupling_size_MHz": 120, "highest_NQR_line_MHz": 19.7}, "In2": {"Vzz_1e21_V_per_m2": -8.2, "asymmetry": 0.15, "Vzz_axis": "along a", "isotope": "115In", "quadrupole_coupling_size_MHz": 153, "highest_NQR_line_MHz": 25.5}}}, "structure": {"cell": {"a": 4.682, "b": 8.065, "c": 15.754}, "sites": [["Ca", "2a", 0, 0, 0], ["Ca", "4j", 0.5, 0, 0.3778], ["Mg", "8l", 0, 0.3081, 0.3262], ["In", "4h", 0, 0.1852, 0.5], ["In", "4i", 0, 0, 0.222]], "relaxed_in": "r²SCAN", "starting_structure": "a calculated one from the Alexandria database"}, "ground_state": {"method": "r²SCAN", "program": "dft", "energy_above_hull_meV_per_atom": 19, "magnetic_order": "none"}, "notes_on_the_results": {"notes": ["By Löwdin's projections, In1's p orbital along the axis of Vzz holds 0.92 electrons, and the two across it 0.98 each on average; In2's p orbital along the axis of Vzz holds 1.27 electrons, and the two across it 1.13 each on average. These counts move charge from anions to cations, so they compare only between sites with like neighbours, and to about 0.03 electron. In our tests an imbalance of under 0.2 electron followed the gradient poorly.", "At Ca1, Ca2 and Mg, a coarser mesh of k-points may change the gradient by up to a quarter, or by 0.04 × 10²¹ V/m² where it is small."]}, "run_times": {"this_property": ["r²SCAN single point with electric field gradients (11 atoms, 648 k-points): 18 s on 16 vCPUs (AMD EPYC).", "r²SCAN single point with electric field gradients (11 atoms, 288 k-points): 24 s on 4 vCPUs (AMD EPYC).", "r²SCAN single point (11 atoms, 288 k-points): 33 s on 4 vCPUs (AMD EPYC).", "Together these used 8.6 vCPU-minutes."]}}